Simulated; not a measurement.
{"formula": "W2C", "space_group": "P-31m", "property": "shifts of the vibrations at Γ with pressure", "method": {"name": "harmonic modes at Γ, from force constants by perturbation theory in r²SCAN, in cells with 2% less and more volume, with the shape and atoms relaxed", "program": "The DFT code, with our own scripts for the modes and their slopes", "known_error": "In our only test on a metal, Sb, the slope was nearly twice the measured one, while in 14 insulators without moments, half of 62 measured slopes, all under 10 cm⁻¹ per GPa, were met within 0.4."}, "notes": ["A Grüneisen parameter is −d ln ν/d ln V, and a slope is that times the frequency over the bulk modulus, both at zero pressure and 0 K.", "In our tests, two codes' Grüneisen parameters differed by up to 0.15 for lines above 170 cm⁻¹, and mostly by up to 0.4 for those from 90 to 150, and none under 90 was compared. For a line near 90 cm⁻¹ that pressure softens fast, they were −5.9 and −4.4.", "The k-points can move a metal's low modes far: in our tests a denser mesh raised one by half in one metal, and made a large imaginary one real in another.", "The values leave out spin–orbit coupling."], "caution": "Some of these results are doubtful; see the notes after them.", "structure": {"cell": {"a": 5.226, "c": 4.744}, "sites": [["W", "6k", 0.3321, 0, 0.2476], ["C", "1a", 0, 0, 0], ["C", "2d", "1/3", "2/3", 0.5]], "relaxed_in": "r²SCAN", "starting_structure": "a calculated one from the Open Quantum Materials Database"}, "values": {"highest_mode_slope_cm-1_per_GPa": 3.4, "highest_mode_gruneisen_parameter": 1.65, "least_gruneisen_parameter_of_modes_from_50_cm-1": 1.1, "modes": [{"frequency_cm-1": 100, "symmetry": "Eg", "allowed_in": "Raman", "gruneisen_parameter": 3.1, "slope_cm-1_per_GPa": 0.9, "kinetic_energy_and_motion": "W 100%"}, {"frequency_cm-1": 117, "symmetry": "Eu", "allowed_in": "infrared", "gruneisen_parameter": 2.1, "slope_cm-1_per_GPa": 0.7, "kinetic_energy_and_motion": "W 99%"}, {"frequency_cm-1": 121, "symmetry": "A1g", "allowed_in": "Raman", "gruneisen_parameter": 2.8, "slope_cm-1_per_GPa": 1.0, "kinetic_energy_and_motion": "W 100%"}, {"frequency_cm-1": 134, "symmetry": "Eg", "allowed_in": "Raman", "gruneisen_parameter": 2.4, "slope_cm-1_per_GPa": 0.9, "kinetic_energy_and_motion": "W 100%"}, {"frequency_cm-1": 137, "symmetry": "A2g", "allowed_in": "neither Raman nor infrared", "gruneisen_parameter": 1.1, "slope_cm-1_per_GPa": 0.4, "kinetic_energy_and_motion": "W 96%"}, {"frequency_cm-1": 137, "symmetry": "A2u", "allowed_in": "infrared", "gruneisen_parameter": 1.2, "slope_cm-1_per_GPa": 0.5, "kinetic_energy_and_motion": "W 97%"}, {"frequency_cm-1": 161, "symmetry": "Eu", "allowed_in": "infrared", "gruneisen_parameter": 2.1, "slope_cm-1_per_GPa": 0.9, "kinetic_energy_and_motion": "W 98%"}, {"frequency_cm-1": 163, "symmetry": "Eg", "allowed_in": "Raman", "gruneisen_parameter": 2.1, "slope_cm-1_per_GPa": 1.0, "kinetic_energy_and_motion": "W 98%"}, {"frequency_cm-1": 184, "symmetry": "A1u", "allowed_in": "neither Raman nor infrared", "gruneisen_parameter": 2.26, "slope_cm-1_per_GPa": 1.2, "kinetic_energy_and_motion": "W 100%"}, {"frequency_cm-1": 244, "symmetry": "A1g", "allowed_in": "Raman", "gruneisen_parameter": 1.87, "slope_cm-1_per_GPa": 1.3, "kinetic_energy_and_motion": "W 100%"}, {"frequency_cm-1": 615, "symmetry": "A2g", "allowed_in": "neither Raman nor infrared", "gruneisen_parameter": 1.93, "slope_cm-1_per_GPa": 3.4, "kinetic_energy_and_motion": "C 96%; stretches W–C"}, {"frequency_cm-1": 645, "symmetry": "Eu", "allowed_in": "infrared", "gruneisen_parameter": 1.84, "slope_cm-1_per_GPa": 3.4, "kinetic_energy_and_motion": "C 95%; stretches W–C"}, {"frequency_cm-1": 648, "symmetry": "A2u", "allowed_in": "infrared", "gruneisen_parameter": 1.78, "slope_cm-1_per_GPa": 3.3, "kinetic_energy_and_motion": "C 97%; stretches W–C"}, {"frequency_cm-1": 667, "symmetry": "A2u", "allowed_in": "infrared", "gruneisen_parameter": 1.64, "slope_cm-1_per_GPa": 3.1, "kinetic_energy_and_motion": "C 97%; stretches W–C"}, {"frequency_cm-1": 691, "symmetry": "Eg", "allowed_in": "Raman", "gruneisen_parameter": 1.62, "slope_cm-1_per_GPa": 3.2, "kinetic_energy_and_motion": "C 98%; stretches W–C"}, {"frequency_cm-1": 728, "symmetry": "Eu", "allowed_in": "infrared", "gruneisen_parameter": 1.65, "slope_cm-1_per_GPa": 3.4, "kinetic_energy_and_motion": "C 98%; stretches W–C"}], "bulk_modulus_GPa": 353, "percent_change_of_axes_for_1_percent_of_volume": {"a": 0.35, "c": 0.29}}, "ground_state": {"method": "r²SCAN", "program": "dft", "energy_above_hull_meV_per_atom": 127, "magnetic_order": "none"}, "notes_on_the_results": {"notes": ["If it's really a metal, free electrons largely hide the infrared lines.", "A separate calculation of its harmonic spectrum, by frozen waves, found no imaginary mode at its own wavevectors.", "The remaining notes are on the crystal's structure and ground state.", "Another structure of this formula, one from the Materials Project in space group Pbcn, lies 16 meV per atom below the crystal."]}, "run_times": {"this_property": ["r²SCAN relaxation in a fixed cell, 7 runs (9 atoms, 1,100 k-points): from 9 s (2 steps) to 12 s (3 steps) on 16 vCPUs (AMD EPYC), summing to 75 s.", "r²SCAN DFPT Γ-point phonons with their ground state, 3 runs (9 atoms, 1,100 k-points): 8.0 to 9.3 min each on 16 vCPUs (AMD EPYC), summing to 26 min.", "Together these used 7.3 vCPU-hours."]}}